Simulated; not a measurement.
{"material": "amorphous Ge₁₆Se₅₇S₂₇", "nominal_atomic_percent": {"Ge": 16.0, "S": 27.0, "Se": 57.0}, "how_its_cells_were_made": "A learned potential (a NEP) cooled 6 melts of about 100 atoms (starting temperature 1200 K) at 0.7 K/ps, under 0.3 GPa, and another, PET-MAD, annealed them. VASP, in r²SCAN+rVV10 without spin, then relaxed each glass's atoms and volume at 0 K. The melts were cooled under a load, which was chosen to bring six trial glasses near their measured densities. So fast a quench leaves more disorder than a real glass has, and the composition may really crystallise or unmix.", "cells": 6, "density": {"method": "The volume that VASP's r²SCAN+rVV10 gave after the learned potential's quench.", "known_error": "It was about 4% under the measured density in 32 chalcogenide glasses and films.", "g_per_cm3": 3.63}, "thermal_conductivity": {"method": "Calculated by the harmonic theory of Allen and Feldman, in r²SCAN+rVV10 without spin, by our plane-wave PAW DFT code. That relaxed each cell's atoms again at its volume, to 0.003 eV/Å, and found its force constants by perturbation theory, at 300 eV and Γ. They were interpolated to 4×4×4 wavevectors, with the long-ranged forces of the Born charges. A mode's diffusivity sums its couplings to the others by the heat flux, and we gave that sum's delta function a Gaussian's standard deviation of 0.44 to 0.45 meV, which is four spacings of the lower half of the modes. The modes have Bose–Einstein statistics, and the structure is frozen at every temperature. Anharmonicity, the long free paths of sound waves, any electrons' heat and a film's interfaces are left out.", "known_error": "It usually reads low, and it failed its check on changes. For about 35 chalcogenide glasses and films at room temperature, it gave a median of about 0.75 of the measured value, and 0.6 to 1.15 for eight in ten. Most bulk selenides read about 0.7, as did Ge₂Sb₂Te₅, the best-measured film, while one laboratory's films and two Te-rich glasses mostly read high. It followed the changes among bulk Ge–Ga–Se glasses, but among like tellurides it did worse than assuming none. Other temperatures are unchecked, and many such glasses soften or crystallise below 600 K.", "numerical_tests": "In tests on about ten chalcogenide cells, another k-point moved the value at 300 K by up to 4%, and the recommended 500 eV by about 1% at most. Leaving out the Born charges' forces lowered it by 2 to 6%. VASP's force constants, with our own sum, gave 7% more in one cell. Twice the atoms moved GeSe₂'s by −1 ± 3%.", "cautions": ["Some of these results are doubtful; see the notes after them."], "at_300_k_w_per_m_k": 0.128, "its_standard_error_over_the_cells": 0.003, "by_cell_at_300_k_w_per_m_k": {"1": 0.12, "2": 0.128, "3": 0.124, "4": 0.14, "5": 0.129, "6": 0.128}, "thermal_diffusivity_at_300_k_mm2_per_s": 0.0999, "by_temperature_w_per_m_k": {"100 K": 0.116, "150 K": 0.123, "200 K": 0.126, "250 K": 0.127, "300 K": 0.128, "400 K": 0.129, "500 K": 0.129, "600 K": 0.13}, "notes_on_the_results": {"cautions": ["In cell 6, some interpolated modes away from Γ are imaginary, and are left out."]}}, "minimum_thermal_conductivity": {"method": "Cahill and Pohl's formula, for comparison, with the speeds of sound from Voigt's averages of VASP's r²SCAN+rVV10 elastic constants. For those a learned potential proposed how the ions follow a strain.", "known_error": "It reads high. For about 35 chalcogenides, the value at 300 K was a median 1.3 times the measured one, and 1.1 to 2.1 for eight in ten. Such cells' Young's moduli average about 14% under the measured ones, so the speeds are probably a little low.", "longitudinal_and_transverse_speeds_km_per_s": [2.14, 1.13], "at_300_k_w_per_m_k": 0.25, "at_high_temperature_w_per_m_k": 0.25}, "thermodynamics": {"method": "Our harmonic sums over the same r²SCAN+rVV10 modes of our DFT code, at constant volume.", "known_error": "They weren't checked against measurements. They leave out anharmonicity, expansion, the glass transition and the configurational entropy.", "heat_capacity_j_per_g_k": {"100 K": 0.241, "150 K": 0.295, "200 K": 0.325, "250 K": 0.342, "300 K": 0.353, "400 K": 0.365, "500 K": 0.371, "600 K": 0.374}, "vibrational_entropy_at_300_k_j_per_k_and_mole_of_atoms": 38.8, "zero_point_energy_mev_per_atom": 31.9}, "vibrations": {"method": "Our sums over the same harmonic r²SCAN+rVV10 modes and Allen–Feldman diffusivities of our DFT code, with the cells pooled. A participation ratio is 1 where all atoms share a mode's energy equally.", "known_error": "They weren't checked against measurements. In four cells of various glasses, VASP's wavenumbers agreed within about 5 cm⁻¹ (root mean square). So small a cell describes the lowest band poorly, and overstates a localised mode's participation ratio.", "columns": ["per cent of the modes", "their mean diffusivity in mm²/s", "per cent of the conductivity at 300 K", "their mean participation ratio at Γ", "per cent of the infrared intensity at Γ, by the Born charges of every cell"], "by_wavenumber_per_cm": {"0 to 50": [16.6, 0.274, 49.2, 0.4, 0.6], "50 to 100": [21.5, 0.145, 33.4, 0.41, 2.5], "100 to 150": [16.3, 0.066, 11.4, 0.29, 4.7], "150 to 200": [6.6, 0.02, 1.4, 0.12, 3.4], "200 to 250": [9.6, 0.011, 1.0, 0.08, 8.5], "250 to 300": [11.8, 0.014, 1.5, 0.09, 21.4], "300 to 350": [4.9, 0.01, 0.4, 0.05, 17.8], "350 to 400": [9.9, 0.019, 1.5, 0.06, 36.3], "400 to 450": [1.8, 0.004, 0.1, 0.03, 4.2], "450 to 500": [0.7, 0.0, 0.0, 0.02, 0.6], "500 to 550": [0.1, 0.0, 0.0, 0.02, 0.0], "550 to 600": [0.1, 0.0, 0.0, 0.02, 0.1]}}, "dielectric_response": {"method": "Perturbation theory in r²SCAN+rVV10 by our DFT code, on one shifted k-point, with the ions' part from the harmonic modes at Γ. One soft mode can dominate that part in a cell, so these are medians over every cell.", "known_error": "These weren't checked against measurements, and defect levels in a quenched cell's gap can inflate them. In 99 chalcogenide cells the electronic constant was a median 6% above that of a method in VASP, and the static one 9%.", "electronic_dielectric_constant": 5.87, "static_dielectric_constant": 7.27, "mean_born_charges_e": {"Ge": 2.44, "S": -0.87, "Se": -0.28}}, "run_times": ["r²SCAN+rVV10 relaxation, perturbation theory with a field and Allen–Feldman sums in our DFT code, 6 runs (100 atoms): 798 to 1,012 s each on 16 vCPUs (AMD EPYC)."]}